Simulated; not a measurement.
{"formula": "Sc4BiPSe2", "space_group": "P2/m", "property": "electric field gradients and quadrupole couplings", "method": {"name": "r²SCAN", "program": "dft", "known_error": "In our tests on 74 crystals, 83 quadrupole couplings of various elements lay typically 10% from the measured ones, and within 25% four times in five, though small ones can be far off."}, "notes": ["The gradients are for atoms at rest. Vzz is the tensor's principal value of largest size. A coupling is the size of eQVzz/h, for the isotope's tabulated quadrupole moment Q (Stone, IAEA, INDC(NDS)-0833, 2021, and for Bi arXiv:2503.19488). A site's number counts its element's sites in the structure's order. The gradients are calculated with harder PAW data than usual, which can change the gradients at elements other than Bi by about a tenth.", "Spin–orbit coupling is left out, which can move the gradients at and beside Bi. In our tests it moved some heavy elements' by next to nothing, and Bi's in Bi₂Se₃ by over half."], "caution": "Some of these results are doubtful; see the notes after them.", "values": {"sites": {"Sc1": {"Vzz_1e21_V_per_m2": -0.36, "asymmetry": 0.97, "isotope": "45Sc", "quadrupole_coupling_size_MHz": 1.89, "highest_NQR_line_MHz": 0.365}, "Sc2": {"Vzz_1e21_V_per_m2": 0.44, "asymmetry": 0.33, "isotope": "45Sc", "quadrupole_coupling_size_MHz": 2.36, "highest_NQR_line_MHz": 0.5}, "Bi": {"Vzz_1e21_V_per_m2": 5.74, "asymmetry": 0.45, "Vzz_axis": "along b", "isotope": "209Bi", "quadrupole_coupling_size_MHz": 58.5, "highest_NQR_line_MHz": 9.6}, "P": {"Vzz_1e21_V_per_m2": -0.35, "asymmetry": 0.84}, "Se1": {"Vzz_1e21_V_per_m2": 3.6, "asymmetry": 0.02}, "Se2": {"Vzz_1e21_V_per_m2": -1.79, "asymmetry": 0.55}}}, "structure": {"cell": {"a": 6.797, "b": 3.91, "c": 6.909, "beta": 109.17}, "sites": [["Sc", "2m", 0.2363, 0, 0.7238], ["Sc", "2n", 0.2524, 0.5, 0.2773], ["Bi", "1a", 0, 0, 0], ["P", "1f", 0, 0.5, 0.5], ["Se", "1e", 0.5, 0.5, 0], ["Se", "1g", 0.5, 0, 0.5]], "relaxed_in": "r²SCAN", "starting_structure": "a calculated one from the Alexandria database"}, "ground_state": {"method": "r²SCAN", "program": "dft", "energy_above_hull_meV_per_atom": 83, "magnetic_order": "none"}, "notes_on_the_results": {"notes": ["By Löwdin's projections, Bi's p orbital along the axis of Vzz holds 1.32 electrons, and the two across it 1.36 each on average. These counts move charge from anions to cations, so they compare only between sites with like neighbours, and to about 0.03 electron. In our tests an imbalance of under 0.2 electron followed the gradient poorly.", "At Sc1, Sc2, P, Se1 and Se2, a coarser mesh of k-points may change the gradient by up to a quarter, or by 0.04 × 10²¹ V/m² where it is small.", "Where the asymmetry is near 1, Vzz's sign and axis say little."]}, "run_times": {"this_property": ["r²SCAN single point with electric field gradients, 2 runs (8 atoms, 800 eV cutoff): 40 s (1,008 k-points) and 83 s (2,448 k-points) on 16 vCPUs (AMD EPYC).", "r²SCAN single point (8 atoms, 490 k-points): 14 s on 16 vCPUs (AMD EPYC).", "Together these used 37 vCPU-minutes."]}}